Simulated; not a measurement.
{"formula": "BaPdWO6", "space_group": "P312", "property": "lattice thermal conductivity", "of": {"temperature_K": 600}, "method": {"name": "the phonons' Boltzmann equation with three-phonon, four-phonon and isotope scattering, and wave-like tunnelling between branches, on forces from r²SCAN", "program": "The DFT code, phono3py 4.13 and FourPhonon 1.3, with our own scripts for the force constants", "known_error": "In our test of r²SCAN near 300 K on 44 crystals that are bonded in three dimensions, it lay typically 13% above single crystals' measured values and 50% above polycrystals', and one in ten was off by a factor of 2."}, "notes": ["The crystal is taken as perfectly ordered, and any mixing of its elements on one kind of site, as in a solid solution, would usually lower the conductivity, and greatly if their masses differ widely.", "The conductivity is a mean over directions, for the perfect lattice as it is at 0 K, whether or not that survives to this temperature.", "The force constants were fitted to the forces in 158 randomly displaced supercells, with Born charges found by perturbation theory with r²SCAN.", "The strongest bonds set the cubic forces' share, which says little of a loosely held atom.", "The carriers' medians are weighted by the heat that each mode carries, and that of the free path needn't be the product of the other two. These medians follow whichever modes still carry the heat, so more scattering can raise them.", "Branches are counted from the lowest at each wavevector.", "The phonons' mesh has 1,089 wavevectors, and a listed mode's share of the heat is that of all its equivalent wavevectors together. The modes nearest Γ also stand for the longer waves that the mesh misses, so their shares, and those of the lowest frequencies, depend on the mesh.", "Tunnelling between branches is in the conductivity, and is left out of the shares of the heat and of the medians.", "Wavevectors q are in the reciprocal axes of the conventional cell.", "The values leave out spin–orbit coupling.", "The remaining notes are on the crystal's structure and ground state.", "In our tests on compounds of Rh, Ir, Pd, Pt or Au with oxygen or a halogen, the gap in r²SCAN was typically 30 to 50% narrower than HSE06's, which may itself be too wide."], "structure": {"cell": {"a": 5.256, "c": 5.719}, "sites": [["Ba", "1a", 0, 0, 0], ["Pd", "1d", "1/3", "2/3", 0.5], ["W", "1f", "2/3", "1/3", 0.5], ["O", "6l", 0.3895, 0.0112, 0.6897]], "relaxed_in": "r²SCAN", "starting_structure": "a calculated one from the Alexandria database"}, "values": {"conductivity_W_per_m_K": 2.0, "conductivity_by_axis_W_per_m_K": {"a": 2.3, "b": 2.3, "c": 1.4}, "isotopically_pure_conductivity_W_per_m_K": 2.0, "conductivity_in_100_nm_grains_W_per_m_K": 1.7, "conductivity_by_axis_within_one_100_nm_grain_W_per_m_K": {"a": 2.0, "b": 2.0, "c": 1.2}, "frequency_below_which_heat_is_carried_in_100_nm_grains_cm-1": {"50%": 57, "90%": 236}, "percent_of_heat_by_the_lowest_three_branches_in_100_nm_grains": 71, "lattice_thermal_diffusivity_mm2_per_s": 0.8, "isochoric_heat_capacity_MJ_per_m3_K": 2.52, "heat_carriers": {"median_free_path_nm": 7.6, "median_speed_km_per_s": 2.3, "median_lifetime_ps": 3.5, "percent_of_heat_capacity_that_carries_half_the_heat": 1.8}, "frequency_below_which_heat_is_carried_cm-1": {"50%": 52, "90%": 208}, "percent_of_heat_by_frequency_cm-1": {"0 to 50": 48, "50 to 100": 33, "100 to 150": 8, "150 to 200": 1, "200 to 250": 3, "250 to 300": 3, "over 300": 4}, "percent_of_heat_by_branch": {"1": 22, "2": 26, "3": 28, "4": 3, "5": 2, "6": 6, "7 to 27": 13}, "modes_that_carry_the_most_heat": [{"branch": 3, "at": "q = (1/11, 0, 0)", "equivalent_wavevectors": 6, "frequency_cm-1": 36, "speed_km_per_s": 5.2, "lifetime_ps": 22, "percent_of_heat": 10.4}, {"branch": 3, "at": "q = (1/11, 0, 1/9)", "equivalent_wavevectors": 12, "frequency_cm-1": 43, "speed_km_per_s": 4.7, "lifetime_ps": 5.4, "percent_of_heat": 3.6}, {"branch": 2, "at": "q = (1/11, 0, 1/9)", "equivalent_wavevectors": 12, "frequency_cm-1": 22, "speed_km_per_s": 2.4, "lifetime_ps": 19, "percent_of_heat": 3.6}, {"branch": 3, "at": "q = (0, 0, 1/9)", "equivalent_wavevectors": 2, "frequency_cm-1": 26, "speed_km_per_s": 3.9, "lifetime_ps": 27, "percent_of_heat": 2.6}, {"branch": 1, "at": "q = (1/11, 0, 1/9)", "equivalent_wavevectors": 12, "frequency_cm-1": 21, "speed_km_per_s": 2.5, "lifetime_ps": 11, "percent_of_heat": 2.2}, {"branch": 2, "at": "q = (1/11, 1/11, 0)", "equivalent_wavevectors": 6, "frequency_cm-1": 31, "speed_km_per_s": 2.6, "lifetime_ps": 17, "percent_of_heat": 1.5}, {"branch": 2, "at": "q = (1/11, 0, 0)", "equivalent_wavevectors": 6, "frequency_cm-1": 19, "speed_km_per_s": 2.8, "lifetime_ps": 11, "percent_of_heat": 1.5}, {"branch": 3, "at": "q = (1/11, 1/11, 0)", "equivalent_wavevectors": 6, "frequency_cm-1": 58, "speed_km_per_s": 4.5, "lifetime_ps": 4.5, "percent_of_heat": 1.2}], "heat_capacity_weighted_anharmonic_linewidth_percent_of_frequency": 3.7, "cubic_forces_at_classical_thermal_displacements_percent_of_harmonic": 23, "four_phonon_percent_of_heat_carrying_phonons_scattering": 11, "tunnelling_percent_of_conductivity": 17}, "ground_state": {"method": "r²SCAN", "program": "dft", "energy_above_hull_meV_per_atom": 79, "magnetic_order": "none"}, "notes_on_the_results": {"notes": ["The conductivity would be 11% higher without four-phonon scattering, and unchanged in the relaxation-time approximation.", "Our own correction for the longest sound waves, which phono3py's mesh samples poorly, gives 9% of the conductivity.", "The grains' walls are taken to scatter every phonon. The conductivity in grains includes 0.34 W/(m K) of tunnelling, which was calculated again with the walls' scattering added to the modes' widths. The values by axis within one grain include tunnelling.", "Tunnelling isn't calculated again for the mean values without four-phonon scattering and with one isotope of each element, but is held at 0.34 W/(m K).", "By the fitted force constants, the lowest optical mode at Γ is 82 cm⁻¹, moving the atoms mostly along c, with 37% of its kinetic energy on Ba, 34% on O and 25% on Pd; and the lowest mode of the waves that double the cell, at L, is 26 cm⁻¹, moving the atoms mostly perpendicular to c, with 42% of its kinetic energy on Ba, 26% on W, 19% on O and 13% on Pd. Under 40 cm⁻¹ the fit can be off by tens of cm⁻¹, and can hide a weak instability. A mode can be low because its atoms are heavy, so these shares needn't show which atom is held most loosely.", "A separate calculation of its harmonic spectrum, by frozen waves, found no imaginary mode at its own wavevectors."]}, "run_times": {"this_property": ["Drawing of randomly displaced supercells: 1 s on 4 vCPUs (AMD EPYC).", "r²SCAN single point, 108 runs: from 6 s (27 atoms, 36 k-points) to 25 s (45 atoms, 12 k-points) on 16 vCPUs, summing to 18 min.", "r²SCAN single point, 54 runs: from 11 s (27 atoms, 12 k-points) to 43 s (36 atoms, 12 k-points) on 4 vCPUs, summing to 21 min.", "r²SCAN DFPT permittivity and Born charges with their ground state (9 atoms, 5×5×5 k-mesh, further k-points of its own for the field's response): 12 s on 16 vCPUs (Intel Xeon).", "phono3py and FourPhonon, phonon Boltzmann transport with three-phonon scattering and randomly sampled four-phonon processes, after a fit of force constants to given forces (9 atoms, 1,089 three-phonon q-points): 5.6 min on 16 vCPUs (AMD EPYC).", "Together these used 7.8 vCPU-hours."]}}